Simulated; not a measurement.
{"formula": "YOF", "space_group": "R-3m", "property": "barrier to an ion's migration", "of": {"ion": "F", "charge": -1, "mechanism": "interstitial", "path": "the easiest"}, "method": {"name": "r²SCAN in a supercell, on paths from nudged elastic bands in the learned potential PET-MAD", "program": "The DFT code, with UPET 0.3.1 and ASE 3.30 for the paths", "known_error": "For insulators' own interstitials we have compared only four barriers with measurements, and plain r²SCAN was 0.2 to 0.4 eV too low for F in three fluorites, and 0.06 for Ag in AgBr; the highest of those barriers is about 1.0 eV."}, "notes": ["The barrier is the least energy, above the lowest form of one isolated interstitial, at which the hops that were found join into an endless path. The energy to make the interstitial, its binding to other defects, and zero-point motion are left out.", "The supercell has 96 atoms and repeats every 10.8 Å, with the crystal's lattice held. The interstitial is made by adding F⁻, against a uniform background charge, so no polaron goes with it.", "The potential's own values, the hops' lengths, the neighbours at the saddle and the size corrections come from structures that the learned potential PET-MAD relaxed and DFT didn't. The potential was trained on r²SCAN, and has no notion of charge.", "Each energy has its own size correction, for the strain between the defect and its periodic copies, which the potential finds in a cell of 192 atoms.", "Fixed settings of the search for hops, unless a run says otherwise: BFGS relaxes the defect's forms to 0.015 eV/Å or for 150 steps, whichever comes first. A band starts with 5 to 9 images between its ends, and has springs of 1 eV/Å² and the improved tangent. FIRE moves it to 0.3 eV/Å or for 25 steps, and then, with its top image climbing and looser limits for the others, to 0.04 eV/Å or for 80 steps. A band that passes a resting place is split there. A top image that hasn't settled is then moved on its own, by BFGS. A hop is given up if its ends relax to other places, if over 0.12 eV/Å is left on its top image, or if an atom jumps over 2.2 Å between images. In a larger cell BFGS relaxes each form and saddle to 0.01 eV/Å or for 110 steps, with a saddle kept from moving along its band. Any band still running 120 minutes into the search is stopped, and so is any relaxation at 180 minutes.", "Fixed settings of DFT's correction of a hop: it takes up to 10 quasi-Newton steps, which start from the potential's force constants and move no atom over 0.2 Å. They end once the next is predicted to change the energy by under 0.02 eV, or 0.06 after the last that is allowed, and that change is added. A saddle whose first forces reach 0.15 eV/Å (rms) is also tested by a step off it.", "The remaining notes are on the crystal's structure and ground state.", "The gap in r²SCAN is typically 20 to 30% too narrow, by our tests."], "caution": "Some of these results are doubtful; see the notes after them.", "structure": {"cell": {"a": 3.797, "c": 18.904}, "sites": [["Y", "6c", 0, 0, 0.2415], ["O", "6c", 0, 0, 0.1213], ["F", "6c", 0, 0, 0.3695]], "relaxed_in": "r²SCAN", "starting_structure": "a measured one from the Crystallography Open Database"}, "values": {"barrier_eV": 1.14, "path_crosses_the_crystal": "in the ab plane", "hops_calculated_in_DFT": [{"between": "form B and form B", "atoms_move_by_Å": [2.3, 2.29], "saddle_above_the_lowest_form_eV": 1.14}], "neighbours_of_the_ion_that_moves_farthest": {"at_the_limiting_saddle": "3 Y at 2.30 to 2.35 Å, 1 O at 2.36 Å and 3 F at 2.28 to 2.47 Å", "nearest_other_atom_there": "O at 2.76 Å", "nearest_Y_there_had_they_not_moved": "2.34 to 2.44 Å", "nearest_Y_when_it_is_on_its_lattice_site": "4 at 2.43 Å"}, "size_correction_in_the_barrier_eV": 0.02, "by_the_learned_potential_alone": {"barrier_eV": 0.97, "energies_along_the_limiting_hop_without_size_correction_eV": [0.62, 0.79, 0.93, 0.94, 0.93, 0.79, 0.62], "limiting_hop_bows_by_Å": 0.0}}, "ground_state": {"method": "r²SCAN", "program": "dft", "energy_above_hull_meV_per_atom": 0, "magnetic_order": "none"}, "notes_on_the_results": {"notes": ["As the potential relaxes it, without DFT, the interstitial can rest in several forms. Form A is at (0.33, 0.67, 0.17), with 6 O at 2.47 Å and 6 Y at 2.54 Å. Form B, which is 0.64 eV higher, is at (0.67, 0.33, 0.33), with 2 O at 2.44 Å, 6 Y at 2.71 Å and 6 F at 2.43 Å.", "For the interstitial and the saddle, DFT's energy is that of a structure which the potential relaxed and DFT didn't, since DFT's forces on it were already small.", "On the potential's interstitial and saddle, r²SCAN found forces of 0.07 eV/Å (rms), so small that the energy to be gained by relaxing was only estimated.", "Joining hops into one network in all three directions takes 1.40 eV, by a calculation that rests partly on structures which only the potential relaxed.", "In the supercell the potential has 0.94 eV for the saddle that limits its own easiest path, and on the same structures, with no atom moved, a second potential, PET-OMat, has 1.05 eV.", "The search follows a limited number of forms and hops, and can miss a lower path. Of 5 candidate hops, 3 were followed to a saddle."]}, "run_times": {"this_property": ["The learned potential PET-MAD, relaxations and nudged elastic bands for an interstitial's hops (97 atoms, at least 3 paths, minima and saddles relaxed again with 193 atoms): 9.5 min on 16 vCPUs (Intel Xeon).", "The learned potential PET-MAD, finite-difference Hessian to precondition DFT's steps, 2 runs (97 atoms): 1.8 to 1.9 min each on 4 vCPUs (Intel Xeon).", "r²SCAN single point, 2 runs (97 atoms, 1 k-point, charged cell): 56 to 60 s each on 4 vCPUs (Intel Xeon).", "Together these used 2.9 vCPU-hours."]}}